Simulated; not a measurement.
{"formula": "HgCdTeSe", "space_group": "R3m", "property": "point defect", "of": {"defect": "Hg vacancy"}, "method": {"name": "HSE06 supercell at one k-point, with the atoms held where r²SCAN+rVV10 left them after a search in PBEsol, and corrected for its size", "program": "VASP 6.6.1, with our DFT code for the band gap and the permittivities, and pydefect 0.10.1 for the correction", "known_error": "This sort of defect wasn't checked systematically, but donors' levels deeper than 0.1 eV were 0.3 eV from measured ones on average, and anion vacancies' 0.5 eV; those tests had no host whose gap r²SCAN closes."}, "notes": ["Only the nearest neighbours are listed, so longer bonds may be left out."], "caution": "Some of these results are doubtful; see the notes after them.", "values": {"host_band_gap_eV": 0.4, "stable_charges": [0, -2], "transition_levels": [{"charges": "0/-2", "above_valence_band_eV": 0.22, "below_conduction_band_eV": 0.18}]}, "structure": {"cell": {"a": 4.474, "c": 21.856}, "sites": [["Hg", "3a", 0, 0, 0], ["Cd", "3a", 0, 0, 0.4892], ["Te", "3a", 0, 0, 0.6189], ["Se", "3a", 0, 0, 0.122]], "relaxed_in": "r²SCAN+rVV10", "starting_structure": "a calculated one from the Alexandria database"}, "ground_state": {"method": "r²SCAN+rVV10", "program": "our DFT code", "energy_above_hull_meV_per_atom": 41, "magnetic_order": "none"}, "notes_on_the_results": {"notes": ["Charges from +2 to −2 were calculated, in a supercell of 48 atoms whose images lie 11.8 Å apart. There, at one mean-value k-point, away from Γ, VASP relaxed 22 defect structures with PBEsol, and then, with r²SCAN+rVV10, the best at each charge that the defect held. A relaxation stops, often at its first step in the second functional, once it is predicted to gain under 4 meV more in the first or 8 meV in the second, and that gain is counted. One that runs out of steps may have up to 50 meV left. The size correction (after Kumagai and Oba) uses a static permittivity of 13.4 to 15.1 by axis, from our DFT code's perturbation theory with r²SCAN. That functional gives this crystal next to no gap, so the permittivity is a rough one, from a coarse k-mesh that avoids the points of high symmetry.", "VASP then ran HSE06 on three of the defect's structures and on the perfect cell, with the atoms held. Those are the states that were stable in r²SCAN or might become so, and the hybrid hasn't tested any other charge. The valence-band top is the perfect cell's highest level, moved by r²SCAN's step from its k-point to the true top, and the gap of 0.4 eV is HSE06's by our DFT code. Spin–orbit coupling is left out, and may narrow that gap by up to a few tenths of an eV.", "A hybrid can put a charge's structures and spins in another order than r²SCAN+rVV10 does, and tends to favour bonds between anions. So any other one that r²SCAN+rVV10 had relaxed was to be repeated too, if by r²SCAN+rVV10's differences of energy it would come within 0.2 eV of being stable in HSE06, or within 0.8 eV where it has more such bonds than r²SCAN+rVV10's choice. That added two runs, at a charge of +2 and 0. For the charge of +2, a state with one more such bond lies 0.06 eV below the first one that HSE06 ran, and takes its place. r²SCAN+rVV10 had put it 0.14 eV above its own choice. For the charge of 0, another structure lies 0.12 eV below the first one that HSE06 ran, and takes its place. r²SCAN+rVV10 had put it about as low as its own choice.", "As the Fermi level rises through the gap, the defect's charge goes from 0 to −2. (0/−2) lies 0.22 eV above the valence-band top and 0.18 eV below the conduction-band bottom. It takes more than one electron at once (negative U), and there the charge −1 lies 0.12 eV higher by a hydrogen-like estimate. No positive state was found to be stable in the gap (though the crossing (+2/0) lies only 0.15 eV inside the valence band).", "Counting from the valence-band top, the study from r²SCAN+rVV10's energies, in the same gap, has (0/−2) at 0.15 eV.", "At a charge of −2, its nearest Se (at first 2.67 Å away) moves about 0.2 Å inwards, and its 3 nearest Te (at first 2.79 Å away) move about 0.45 Å inwards. At a charge of 0, one Te atom nearby moves 1.1 Å towards the site, and then has 1 Hg at 2.80 Å, 1 Cd at 2.93 Å and 1 Te at 2.93 Å, while one other Te atom moves 0.6 Å towards the site.", "At a charge of 0 or above, the vacancy's holes can bond the anions around it in many ways. So further starting structures brought those anions together, or moved one towards the empty site. The most promising new structures, if any, were also relaxed in r²SCAN+rVV10, and count where it finds them clearly lower. A still lower one isn't ruled out. That near the conduction-band bottom, and at so high a charge, (0/−2) may not lie in the gap at all, given the error of the correction for the cell's size.", "In r²SCAN+rVV10 the crystal's bands meet or nearly do, so its step to the valence-band top is rough.", "The remaining notes are on the crystal's structure and ground state.", "The ground state's bands, in r²SCAN+rVV10, touch or overlap only slightly, and that functional can close a real gap."]}, "run_times": {"this_property": ["Our DFT code, r²SCAN single point, 2 runs (4 atoms): 7 s (108 k-points) and 29 s (1,728 k-points) on 4 vCPUs (AMD EPYC).", "Our DFT code, r²SCAN single point with band energies, 2 runs (4 atoms, 392 k-points): 11 s (bands at 3 k-points) and 26 s (bands at 180 k-points) on 4 vCPUs (AMD EPYC).", "Our DFT code, r²SCAN single point with band energies (4 atoms, 392 k-points, bands at 663 k-points): 16 s on 16 vCPUs (AMD EPYC).", "Our DFT code, HSE06 single point (4 atoms, 108 k-points): 21 s on 16 vCPUs (AMD EPYC).", "Our DFT code, HSE06 single point with band energies (4 atoms, 108 k-points, bands at 3 k-points): 17 s on 16 vCPUs (Intel Xeon 6975P-C).", "Our DFT code, r²SCAN single point with band energies (4 atoms, 196 k-points, bands at 4 k-points): 5 s on 4 vCPUs (Intel Xeon 6975P-C).", "Our DFT code, r²SCAN DFPT permittivity and Born charges with their ground state (4 atoms, 64 k-points): 6.3 min on 4 vCPUs (Intel Xeon Platinum 8124M).", "Our DFT code, r²SCAN DFPT Γ-point phonons with their ground state (4 atoms, 64 k-points): 31 s on one H100 GPU.", "pydefect, finite-size charge corrections, 20 runs: 2 to 3 s each on 4 vCPUs, summing to 53 s.", "Its runs, timed or not, include those on the perfect crystal, and the semilocal search for the defect's structures."]}}